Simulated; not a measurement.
{"formula": "Fe7C3", "space_group": "Pnma", "property": "relaxed structure and ground state", "method": {"name": "PBEsol", "program": "dft", "in_general": "The crystal is relaxed with density functional theory in a plane-wave PAW code, using PBEsol, a GGA functional, with spin. DFT starts from a learned potential's guess (PET-MAD or PET-OMat) where that lies near the starting structure, and from the starting structure too where the guess goes far. A few collinear magnetic orders are tried wherever a moment survives, and the relaxation keeps the starting symmetry unless such an order lowers it. All this is at 0 K, for perfectly ordered crystals, without zero-point energy, spin–orbit coupling, a Hubbard U or long-range dispersion forces."}, "values": {"volume_Å3_per_atom": 8.68, "density_g_per_cm3": 8.16, "formation_energy_eV_per_atom": -0.018, "band_gap_eV": 0.0, "magnetic_order": "ferromagnetic", "net_spin_moment_μB_per_formula_unit": 11.05, "largest_atomic_spin_moment_μB": 1.73}, "structure": {"cell": {"a": 4.449, "b": 6.754, "c": 11.561}, "sites": [["Fe", "4c", 0.0779, 0.25, 0.1274], ["Fe", "4c", 0.2724, 0.25, 0.9119], ["Fe", "4c", 0.2929, 0.25, 0.6994], ["Fe", "8d", 0.0603, 0.0638, 0.3085], ["Fe", "8d", 0.2494, 0.5656, 0.0157], ["C", "4c", 0.469, 0.25, 0.0614], ["C", "8d", 0.0412, 0.0272, 0.853]], "relaxed_in": "PBEsol", "starting_structure": "a calculated one from the Materials Project", "before_relaxation": {"space_group": "Pnma", "cell": {"a": 4.517, "b": 6.857, "c": 11.762}, "sites": [["Fe", "4c", 0.077, 0.25, 0.1279], ["Fe", "4c", 0.2754, 0.25, 0.9123], ["Fe", "4c", 0.3022, 0.25, 0.6994], ["Fe", "8d", 0.058, 0.0637, 0.309], ["Fe", "8d", 0.2476, 0.5663, 0.0162], ["C", "4c", 0.4674, 0.25, 0.0613], ["C", "8d", 0.0436, 0.0261, 0.8521]]}}, "notes_on_the_results": {"notes": ["Relaxed Fe₇C₃: space group Pnma, 40 atoms in the primitive cell, 8.68 Å³ per atom, 8.16 g/cm³", "Neighbours: Fe1 has 3 C (1 at 1.90 and 2 at 1.96 Å) and 11 Fe at 2.44 to 2.73 Å. Fe2 has 3 C (1 at 1.94 and 2 at 1.95 Å) and 12 Fe at 2.45 to 2.76 Å. Fe3 has 4 C (2 at 1.96 and 2 at 2.58 Å, the nearest two 100° apart) and 11 Fe at 2.46 to 2.65 Å. Fe4 has 3 C (1 at 1.95, 1 at 2.00 and 1 at 2.02 Å) and 11 Fe at 2.44 to 2.73 Å. Fe5 has 4 C at 1.98 to 2.40 Å and 11 Fe at 2.42 to 2.76 Å. C1 has 8 Fe (6 at 1.90 to 2.00 and 2 at 2.40 Å). C2 has 8 Fe (7 at 1.95 to 2.19 and 1 at 2.58 Å).", "Formation energy: −0.018 eV per atom, from hcp Fe (space group P6_3/mmc, antiferromagnetic in PBEsol, unlike the real metal; PBEsol puts this form 37 meV per atom lower than bcc Fe) and graphite (space group P6_3/mmc).", "Magnetism: ferromagnetic, with a net moment of 11.05 μB per formula unit (μ₀M = 1.483 T). The moments within atomic spheres, whose radii are about 0.4 of each atom's shortest bond and so grow with it, are Fe1 1.34, Fe2 1.41, Fe3 1.49, Fe4 1.53, Fe5 1.73, C1 −0.09, C2 −0.10 μB.", "This is the lowest state found from 36 collinear starts. On the structure relaxed from parallel spins, rougher runs with fewer k-points give the states these energies in meV per Fe, by the share of pairs that are opposed: parallel, 0; half of Fe5–Fe5 at 2.42 Å, none of Fe1–Fe4 at 2.44 Å and half of Fe2–Fe5 at 2.45 Å, +27; none of Fe5–Fe5 at 2.42 Å, all of Fe1–Fe4 at 2.44 Å and none of Fe2–Fe5 at 2.45 Å, +32; all of Fe5–Fe5 at 2.42 Å, none of Fe1–Fe4 at 2.44 Å and half of Fe2–Fe5 at 2.45 Å (0.5 to 1.5 μB on Fe), +39. With each relaxed and with the full k-points, the best other state lies 25 meV per Fe higher. The list leaves out further states, from +36 up.", "Band gap (PBEsol): none, so it is a metal. The density of states at the Fermi level, averaged over about 0.1 eV, is 0.83 per eV per atom. Its spin polarisation is 31%, in favour of the minority spin."]}, "run_times": {"this_calculation": ["The learned potential PET-OMat, first guess at the structure, which DFT may not use (40 atoms): 9 s on 4 vCPUs (AMD EPYC).", "PBEsol single point, 2 runs (40 atoms): 46 s (30 k-points, spin-polarised) and 57 s (96 k-points, light settings) on 4 vCPUs.", "PBEsol single point, 10 runs (spin-polarised): from 22 s (40 atoms, 96 k-points, light settings) to 2.7 min (80 atoms, 144 k-points) on 16 vCPUs (AMD EPYC), summing to 11 min.", "PBEsol relaxation, 3 runs (spin-polarised, 7 steps): from 68 s (40 atoms, 126 k-points) to 4.7 min (80 atoms, 72 k-points) on 16 vCPUs, summing to 7.3 min.", "PBEsol single point, 14 runs (spin-polarised, light settings): from 3.0 min (40 atoms, 96 k-points) to 37 min (80 atoms, 48 k-points) on 32 vCPUs, summing to 2.2 h.", "PBEsol single point, 15 runs (40 atoms, spin-polarised, light settings): from 59 s to 3.4 min (both of those: 96 k-points) on 16 vCPUs, summing to 28 min.", "PBEsol single point, with its SCF unconverged, 6 runs (spin-polarised, light settings): from 2.5 min (40 atoms, 108 k-points) to 21 min (80 atoms, 48 k-points) on 16 vCPUs, summing to 46 min.", "PBEsol single point with band energies (40 atoms, 288 k-points, bands at 130 k-points, spin-polarised): 2.2 min on 16 vCPUs (AMD EPYC).", "Together these used 95 vCPU-hours."]}}